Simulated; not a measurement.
{"formula": "Cs2TlRhF6", "space_group": "Fm-3m", "property": "spin–orbit splittings at the band edges", "method": {"name": "r²SCAN with spin–orbit coupling", "program": "dft", "known_error": "In our tests on 11 semiconductors with no atom heavier than tellurium, r²SCAN's split-off energies were typically 5% under the measured ones (in Carrier and Wei, arXiv:cond-mat/0403409), while its gaps are usually too narrow, and its spin splittings have had only one test against measurement (Sakano et al., arXiv:1205.3005)."}, "notes": ["The bands, and so the gap, were made self-consistent with spin–orbit coupling, with no atom moved.", "The crystal has an inversion, which with time reversal keeps every level twofold, so no band's spins are split.", "The remaining notes are on the crystal's structure and ground state.", "In our tests on compounds of Rh, Ir, Pd, Pt or Au with oxygen or a halogen, the gap in r²SCAN was typically 30 to 50% narrower than HSE06's, which may itself be too wide.", "With spin–orbit coupling a gap in r²SCAN is usually too narrow, so it needn't be nearer the real one than the gap without."], "values": {"r²SCAN_gap_without_the_coupling_eV": 2.53, "r²SCAN_gap_with_the_coupling_eV": 2.3, "valence_top_at": "X", "conduction_bottom_at": "L", "valence_split_off_energy_eV": 0.24, "valence_spin_splitting_meV": 0, "valence_spin_splitting_coefficient_α_eV_Å": 0, "conduction_spin_splitting_meV": 0, "conduction_spin_splitting_coefficient_α_eV_Å": 0}, "structure": {"cell": {"a": 9.228}, "sites": [["Cs", "8c", 0.25, 0.25, 0.25], ["Tl", "4a", 0, 0, 0], ["Rh", "4b", 0.5, 0.5, 0.5], ["F", "24e", 0.2841, 0, 0]], "relaxed_in": "r²SCAN", "starting_structure": "a calculated one from the Materials Project"}, "ground_state": {"method": "r²SCAN", "program": "dft", "energy_above_hull_meV_per_atom": 0, "magnetic_order": "none"}, "notes_on_the_results": {"notes": ["Without the coupling, the valence edge at X has three levels within 104 meV. With it, the second pair of levels there lies 207 meV lower than the first, and the third 290 meV lower. That fits one threefold level which the crystal field has split, with a split-off energy of 236 meV, though the levels' orbitals weren't examined. The coupling has the reverse of its sign in p orbitals, so papers often give this energy a minus sign.", "Without the coupling, the conduction edge isn't a threefold level that lies clear of the other bands, so it gets no split-off energy."]}, "run_times": {"this_property": ["r²SCAN+SOC single point with band energies (10 atoms, 4×4×4 k-mesh, with a search for the band edges over many further k-points): 6 s on 16 vCPUs (AMD EPYC)."]}}